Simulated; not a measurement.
{"formula": "LaScRh", "space_group": "P4/nmm", "property": "relaxed structure and formation energy", "method": {"name": "r²SCAN", "program": "dft", "known_error": "On alloys and other crystals with few anions or none in our tests, it missed measured formation enthalpies by 0.05 eV per atom and volumes by 1.5% on average. Its competing phases and elements may have used any of our builds. Put on one zero, their energies agreed within 0.13 meV per atom in nine of ten, but about one magnetic run in fifty ended in another state."}, "notes": ["A learned potential took the relaxation's first steps, and DFT finished it. No distortion of lower symmetry was looked for, except any that an order of spins or orbitals brings, so the crystal may be unstable against one.", "The hull is built from a list of measured and predicted phases of these elements, in the same method. Most of those were relaxed by a learned potential and then loosely by DFT, which in a few left the potential's cell as it was.", "In our tests the cohesive energies of 22 transition metals missed by 0.4 eV per atom on average, and a compound carries its elements' errors in proportion.", "The states at the Fermi level are averaged over about 0.1 eV.", "The formation energy is relative to double hcp La, hcp Sc (ferromagnetic in r²SCAN, unlike the real metal; the moments lower that metal by about 40 meV per Sc atom) and fcc Rh.", "Our list of phases has no other structure of this formula, so none was compared."], "caution": "Some of these results are doubtful; see the notes after them.", "values": {"formation_energy_eV_per_atom": -0.663, "energy_above_hull_meV_per_atom": 53, "cohesive_energy_eV_per_atom": 5.13, "band_gap_eV": 0.0, "states_at_fermi_level_per_eV_per_atom": 1.14, "unenhanced_sommerfeld_coefficient_mJ_per_K2_per_mol_of_atoms": 2.69, "density_g_per_cm3": 6.63, "volume_Å3_per_atom": 23.92, "magnetic_order": "none", "dimensions_of_bonding": 3, "is_polar": false, "nearest_neighbours_Å": {"La–Rh": 2.6, "Sc–Rh": 2.76}, "neighbours": {"La": "5 Rh (1 at 2.60 and 4 at 3.47 Å), 4 Sc at 3.40 Å and 4 La at 3.68 Å", "Sc": "4 Rh at 2.76 Å, 4 Sc at 3.32 Å and 4 La at 3.40 Å [distorted cuboctahedron]", "Rh": "5 La (1 at 2.60 and 4 at 3.47 Å) and 4 Sc at 2.76 Å"}, "lowest_mixture_of_other_formulas": [{"formula": "ScRh", "space_group": "Pm-3m", "share_of_atoms": 0.667, "formation_energy_eV_per_atom": -1.075, "structure_is_from": "the Materials Project"}, {"formula": "La", "share_of_atoms": 0.333}], "energy_above_that_mixture_meV_per_atom": 53}, "structure": {"origin_choice": 2, "cell": {"a": 4.696, "c": 6.509}, "sites": [["La", "2c", 0.25, 0.25, 0.3788], ["Sc", "2a", 0.75, 0.25, 0], ["Rh", "2c", 0.25, 0.25, 0.7779]], "relaxed_in": "r²SCAN", "before_relaxation": {"source": "a calculated one from the Alexandria database", "space_group": "P4/nmm", "origin_choice": 2, "cell": {"a": 4.653, "c": 6.672}, "sites": [["La", "2c", 0.25, 0.25, 0.3754], ["Sc", "2a", 0.75, 0.25, 0], ["Rh", "2c", 0.25, 0.25, 0.7776]]}}, "notes_on_the_results": {"notes": ["In a separate calculation of its elastic constants at 0 K, a strain lowered the structure's energy, so it came out mechanically unstable. These values are for it undistorted.", "No lower state came from starting with parallel or opposed spins."]}, "run_times": {"relaxation_and_ground_state": ["The learned potential PET-MAD, first guess at the structure, which DFT may not use (6 atoms): 12 s on 4 vCPUs (AMD EPYC).", "r²SCAN single point, 17 runs: from 10 s (6 atoms, 216 k-points, light settings) to 54 s (12 atoms, 128 k-points, spin-polarised, light settings) on 4 vCPUs (Intel Xeon), summing to 7.4 min.", "r²SCAN relaxation, 2 runs (6 atoms, 256 k-points): 16 s (2 steps) and 39 s (9 steps) on 4 vCPUs (Intel Xeon).", "r²SCAN single point with band energies (6 atoms, 294 k-points, bands at 157 k-points): 24 s on 4 vCPUs (Intel Xeon).", "Together these used 36 vCPU-minutes."]}}